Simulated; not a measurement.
{"formula": "Ba2CuAg", "space_group": "Pmc2_1", "property": "Bader charges", "method": {"name": "r²SCAN, with Bader's analysis of the density", "program": "our DFT code", "known_error": "In our tests on over 100 crystals, our DFT code's and VASP's mean charges of an element differed by 0.01 e in the median, and by about 0.3 e at most, in perchlorates, where our DFT code's match a calculation with all the electrons."}, "notes": ["A Bader charge is not an oxidation state: in a salt it's usually smaller, and in an alloy it also counts how the atoms share the space.", "Our own script averages the atoms' charges, and gives any maximum of the density on a bond between two like atoms of a non-metal or metalloid to those atoms.", "Electrons between the atoms, as in an electride, count as an atom's unless the density has a maximum there."], "values": {"mean_charges_e": {"Ba": 1.03, "Cu": -0.96, "Ag": -1.11}, "mean_basin_volumes_Å3": {"Ba": 34.1, "Cu": 32.0, "Ag": 36.3}}, "structure": {"cell": {"a": 4.772, "b": 6.549, "c": 8.737}, "sites": [["Ba", "2a", 0, 0.1277, 0], ["Ba", "2b", 0.5, 0.3781, 0.3605], ["Cu", "2a", 0, 0.3435, 0.6493], ["Ag", "2b", 0.5, 0.1504, 0.708]], "relaxed_in": "r²SCAN", "starting_structure": "a calculated one from the Open Quantum Materials Database"}, "ground_state": {"method": "r²SCAN", "program": "our DFT code", "energy_above_hull_meV_per_atom": 42, "magnetic_order": "none"}, "run_times": {"this_property": ["Our DFT code, r²SCAN single point with Bader charges (8 atoms, 336 k-points): 70 s on 4 vCPUs (Intel Xeon)."]}}